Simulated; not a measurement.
{"formula": "V2Te3", "space_group": "P2_1/m", "property": "magnetic ground state among collinear orders", "method": {"name": "r²SCAN", "program": "dft", "known_error": "On metals of V to Ni other than oxides and halides in our tests, it told rightly whether a magnet has a net moment or is an antiferromagnet in 82 of 96, made strong magnets' net moments 14% too large on average, and gave moments to 13 of 22 that have no magnetic order. Its competing phases and elements may have used any of our builds. Put on one zero, their energies agreed within 0.13 meV per atom in nine of ten, but about one magnetic run in fifty ended in another state."}, "notes": ["The moments are spins alone, and a site's is that within a sphere whose radius is about 0.4 of its atom's shortest bond.", "A label such as V1 counts that element's sites, in the structure's order.", "The values with spin–orbit coupling rest on a further run, with no atom moved and the spins started along c. All the others leave it out.", "The polarisation is averaged over about 0.1 eV.", "Moments that are too large can reverse the polarisation's sign, as they do in iron.", "In our tests r²SCAN made most magnetic metals' net moments too large, a few by over half. A weak moment can be several times too large, and even a large one may not be real.", "r²SCAN's large moments on V made several metals' volumes over 5% too large in our tests."], "caution": "Some of these results are doubtful; see the notes after them.", "structure": {"cell": {"a": 6.883, "b": 3.961, "c": 9.502, "beta": 104.17}, "sites": [["V", "2e", 0.1137, 0.25, 0.1456], ["V", "2e", 0.2923, 0.25, 0.5012], ["Te", "2e", 0.5238, 0.25, 0.3151], ["Te", "2e", 0.7402, 0.25, 0.9975], ["Te", "2e", 0.9678, 0.25, 0.6551]], "relaxed_in": "r²SCAN", "starting_structure": "a calculated one from the Alexandria database"}, "values": {"magnetic_order": "ferrimagnetic", "kind_of_order_is_decided_in_this_method": false, "net_moment_μB_per_formula_unit": 0.01, "magnetisation_T": 0.001, "site_moments_μB": {"V1": -2.0, "V2": 2.04, "Te1": -0.1, "Te2": 0.12, "Te3": -0.05}, "with_spin_orbit": {"sizes_of_spin_moments_μB": {"V": 2.03}}, "without_it_on_the_same_k_points": {"sizes_of_spin_moments_μB": {"V": 2.02}}, "list_of_orders": [{"order": "the ground state's order (spins opposed in all of the V1–V2 pairs at 3.27 Å, none of the V2–V2 pairs at 3.52 Å and none at 4.45 Å)", "energy_meV_per_magnetic_atom": -0.8}, {"order": "parallel spins", "energy_meV_per_magnetic_atom": 0}, {"order": "spins opposed in all of the V1–V2 pairs at 3.27 Å, none of the V2–V2 pairs at 3.52 Å and all at 4.45 Å", "energy_meV_per_magnetic_atom": 8.5}]}, "ground_state": {"method": "r²SCAN", "program": "dft", "energy_above_hull_meV_per_atom": 28}, "notes_on_the_results": {"notes": ["Another order lies about as low in the rougher runs, and the net moment is small, so the kind of order isn't decided.", "By their coarse meshes of k-points, the list's energies can be several meV off.", "Another structure of this formula, one built by analogy in space group P-1, lies 24 meV per atom below the crystal.", "Its opposed V moments are equal, as in an antiferromagnet, and it counts as ferrimagnetic only because no symmetry relates their sites. Spins are opposed in all of the V1–V2 pairs at 3.30 Å and in none of the V1–V1 pairs at 3.45 Å.", "This is the lowest state found from 27 collinear starts. The list's distances and energies, per V, are from rougher runs with fewer k-points, on the structure relaxed from parallel spins. With the two compared states relaxed and with the full k-points, this state lies 5.9 meV per V below parallel spins. The list leaves out further states, from +24 up.", "It isn't a half-metal: the spin of the negative moments has a gap of 0.09 eV, but the Fermi level lies 0.08 eV below it."]}}